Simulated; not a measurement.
{"formula": "LaMgAg", "space_group": "P-62m", "property": "surface energy and work function", "of": {"face": "(1 1 -2 1)", "terminations": ["half a plane of Mg, with half a plane of Ag at 0.08 Å and La at 0.57 Å beneath it as cut", "half a plane of Ag, with half a plane of Mg at 0.09 Å and 2 Ag at 1.46 Å beneath it as cut"]}, "method": {"name": "r²SCAN on a slab", "program": "dft", "known_error": "In our r²SCAN tests, work functions were 0.2 eV too low on average and up to 0.7 (37 faces of 16 crystals), and five elements' mean surface energies within 21% of measurement; compounds' are untested."}, "notes": ["The surface stress is rough: in our test on one face of a metal, it went from 0.8 to 1.9 N/m with the mesh and the thickness.", "The cut isn't flat, but goes round some atoms.", "The cut breaks 12.3 La–Mg (3.50 to 3.60 Å), 9.3 La–Ag (3.22 to 3.33 Å), 7.4 Mg–Ag (2.86 to 3.12 Å) and 1.2 Mg–Mg (3.25 Å) bonds per nm², for the two new faces together.", "The slab's two sides differ, so its energy and stress are their means, and any pair of numbers is in the order of the terminations.", "The slab is bare and stoichiometric. A learned potential (PET-OMat) chose its cut and starting positions, from which r²SCAN relaxed it, with its middle held. A reconstruction may have been missed, and no other thickness was tried."], "values": {"mean_surface_energy_J_per_m2": 0.91, "work_function_eV": [3.3, 3.34], "mean_tensile_surface_stress_averaged_over_directions_N_per_m": 0.4, "outer_atoms_move_out_from_slab_middle_A": [{"Mg": -0.17}, {"Ag": -0.27}]}, "structure": {"cell": {"a": 7.976, "c": 4.301}, "sites": [["La", "3f", 0.4176, 0, 0], ["Mg", "3g", 0.7645, 0, 0.5], ["Ag", "1a", 0, 0, 0], ["Ag", "2d", "1/3", "2/3", 0.5]], "relaxed_in": "r²SCAN", "starting_structure": "a calculated one from the Materials Project", "slab": {"atoms": 72, "thickness_A": 11.7, "surface_cell": {"a": 9.06, "b": 18.12, "gamma": 80.7}}}, "ground_state": {"method": "r²SCAN", "program": "dft", "energy_above_hull_meV_per_atom": 0, "magnetic_order": "none"}, "notes_on_the_results": {"notes": ["Another cut of this face gives 0.86 J/m², as the mean of its two sides."]}, "run_times": {"this_property": ["The learned potential PET-OMat, first guess at the structure, which DFT may not use (9 atoms): 12 s on 4 vCPUs (AMD EPYC).", "The learned potential PET-OMat, screening and relaxations of candidate slabs, 3 runs (at most 112 atoms): from 23 s (1 face) to 2.9 min (10 faces) on 16 vCPUs, summing to 3.8 min.", "r²SCAN relaxation in a fixed cell, 4 runs (cell with vacuum): from 40 s (18 atoms, 45 k-points, 4 steps) to 4.3 min (72 atoms, 8 k-points, 4 steps) on 16 vCPUs (AMD EPYC), summing to 7.0 min.", "r²SCAN single point, 5 runs: from 36 s (27 atoms, 49 k-points, cell with vacuum) to 6.6 min (72 atoms, 18 k-points, cell with vacuum) on 16 vCPUs (AMD EPYC), summing to 12 min.", "r²SCAN single point, 3 runs (9 atoms): from 1.9 min (784 k-points) to 4.9 min (828 k-points) on 4 vCPUs (AMD EPYC), summing to 8.7 min.", "Together these used 6.7 vCPU-hours.", "These runs were for 4 cuts of its faces together."]}}